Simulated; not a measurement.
{"formula": "Rb5AuO2Se", "space_group": "P4/mmm", "property": "band gap", "method": {"name": "HSE06, without phonons or spin–orbit coupling, but for the values that name the coupling", "program": "dft", "known_error": "In our tests on 150 semiconductors to which it gave 1 to 4 eV, HSE06 missed the measured gap by 0.3 eV on average, and was up to about 1 eV too narrow in ionic ones."}, "notes": ["The change that spin–orbit coupling makes to the gap is from HSE06 made self-consistent with it.", "In our tests on 16 gaps under 4 eV, HSE06 with the coupling was 0.2 eV narrower than measured on average, and it can be 1 eV narrower in an ionic crystal."], "structure": {"cell": {"a": 5.518, "c": 9.347}, "sites": [["Rb", "1a", 0, 0, 0], ["Rb", "4i", 0, 0.5, 0.2538], ["Au", "1b", 0, 0, 0.5], ["O", "2g", 0, 0, 0.2863], ["Se", "1c", 0.5, 0.5, 0]], "relaxed_in": "r²SCAN+rVV10", "starting_structure": "a calculated one from the Alexandria database"}, "values": {"band_gap_eV": 2.42, "gap_type": "indirect", "valence_top_at": "Z", "conduction_bottom_at": "X", "least_direct_gap_eV": 2.51, "least_direct_gap_at": "X", "band_gap_with_spin_orbit_eV": 2.3, "least_direct_gap_with_spin_orbit_eV": 2.46}, "ground_state": {"method": "r²SCAN+rVV10", "program": "dft", "energy_above_hull_meV_per_atom": 1, "band_gap_eV": 1.3, "band_gap_with_spin_orbit_eV": 1.18, "magnetic_order": "none"}, "run_times": {"this_property": ["HSE06 single point with band energies, 2 runs (9 atoms): 17 s (18 k-points, bands at 1 k-point) and 24 s (75 k-points, bands at 4 k-points) on 16 vCPUs (Intel Xeon).", "HSE06+SOC single point with band energies (9 atoms, 18 k-points, bands at 1 k-point): 51 s on 16 vCPUs (Intel Xeon).", "Together these used 25 vCPU-minutes."]}}